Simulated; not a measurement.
{"formula": "Ba3SeS2", "space_group": "C2/c", "property": "spin–orbit splittings at the band edges", "method": {"name": "r²SCAN with spin–orbit coupling", "program": "dft", "known_error": "In our tests on 11 semiconductors with no atom heavier than tellurium, r²SCAN's split-off energies were typically 5% under the measured ones (in Carrier and Wei, arXiv:cond-mat/0403409), while its gaps are usually too narrow, and its spin splittings have had only one test against measurement (Sakano et al., arXiv:1205.3005)."}, "notes": ["The bands, and so the gap, were made self-consistent with spin–orbit coupling, with no atom moved.", "The crystal has an inversion, which with time reversal keeps every level twofold, so no band's spins are split.", "Coordinates of k are in the reciprocal axes of the conventional cell.", "The remaining notes are on the crystal's structure and ground state.", "The gap in r²SCAN+rVV10 is typically 20 to 30% too narrow, by our tests."], "structure": {"cell": {"a": 7.919, "b": 13.716, "c": 7.914, "beta": 109.45}, "sites": [["Ba", "4c", 0.25, 0.25, 0], ["Ba", "8f", 0.2422, 0.0861, 0.501], ["Se", "4e", 0, 0.582, 0.25], ["S", "4e", 0, 0.251, 0.25], ["S", "4e", 0, 0.9165, 0.25]], "relaxed_in": "r²SCAN+rVV10", "starting_structure": "a calculated one from the Alexandria database"}, "values": {"r²SCAN_gap_without_the_coupling_eV": 2.45, "r²SCAN_gap_with_the_coupling_eV": 2.37, "valence_top_at": "Γ", "conduction_bottom_at": "zone-boundary point k = (0, 1, 0)", "valence_split_off_energy_eV": 0.26, "valence_spin_splitting_meV": 0, "valence_spin_splitting_coefficient_α_eV_Å": 0, "conduction_spin_splitting_meV": 0, "conduction_spin_splitting_coefficient_α_eV_Å": 0}, "ground_state": {"method": "r²SCAN+rVV10", "program": "dft", "energy_above_hull_meV_per_atom": 6, "magnetic_order": "none"}, "notes_on_the_results": {"notes": ["Without the coupling, the valence edge at Γ has three levels within 30 meV. With it, the second pair of levels there lies 22 meV lower than the first, and the third 268 meV lower. That fits one threefold level which the crystal field has split, with a split-off energy of 256 meV, though the levels' orbitals weren't examined.", "Without the coupling, the conduction edge isn't a threefold level that lies clear of the other bands, so it gets no split-off energy."]}, "run_times": {"this_property": ["r²SCAN single point, 2 runs (12 atoms): 10 s (3×3×3 k-mesh) and 20 s (96 k-points) on 4 vCPUs (AMD EPYC).", "r²SCAN single point with band energies, 2 runs (12 atoms, 3×3×3 k-mesh): 9 s (bands at 45 k-points) and 14 s (bands at 80 k-points) on 16 vCPUs (AMD EPYC).", "r²SCAN single point with band energies (12 atoms, 3×3×3 k-mesh, bands at 11 k-points): 12 s on 4 vCPUs (AMD EPYC).", "r²SCAN+SOC single point with band energies (12 atoms, 3×3×3 k-mesh, with a search for the band edges over many further k-points): 16 s on 16 vCPUs (AMD EPYC).", "Together these used 13 vCPU-minutes."]}}